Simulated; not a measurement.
{"formula": "KAg(NO3)2", "space_group": "P2_1/c", "property": "refractive index and optical absorption", "method": {"name": "r²SCAN by independent particles, moved to HSE06's gap, without excitons, local fields, phonons or spin–orbit coupling", "program": "dft", "known_error": "In our tests on 54 crystals with direct gaps over 1.2 eV, it missed the refractive index measured below the gap by 3% on average, while Abbe numbers were about a quarter too high, and absorption near the edge was often only half the measured."}, "notes": ["Local fields, which are strong in a molecule or a molecular ion, would lower the index most along its bonds, and can halve the birefringence.", "Coordinates of k are in the reciprocal axes of the conventional cell.", "The remaining notes are on the crystal's structure and ground state.", "r²SCAN puts Cu's and Ag's filled d levels too high, so such a compound's gap is typically 0.8 to 1.5 eV too narrow, and can close."], "values": {"refractive_index_at_long_wavelengths": 1.68, "electronic_permittivity": 2.83, "refractive_index_at_589_nm": 1.71, "refractive_index_at_589_nm_by_polarisation": {"at 30° from c": 1.55, "along b": 1.78, "at 37° from a": 1.79}, "birefringence_at_long_wavelengths": 0.229, "birefringence_at_589_nm": 0.245, "abbe_number": 29, "onset_of_direct_absorption_at_1_per_μm_eV": 4.4, "onset_above_band_gap_eV": 0.15, "onset_of_direct_absorption_at_10_per_μm_eV": 4.71, "direct_absorption_at_589_nm_per_μm": 0, "efficiency_of_an_ideal_solar_cell_0.5_μm_thick_by_direct_absorption_percent": 0.0}, "structure": {"cell": {"a": 8.128, "b": 4.94, "c": 13.762, "beta": 96.55}, "sites": [["K", "4e", 0.2388, 0.0482, 0.4362], ["Ag", "4e", 0.3002, 0.5829, 0.2203], ["N", "4e", 0.0569, 0.1385, 0.165], ["N", "4e", 0.4368, 0.0454, 0.1003], ["O", "4e", 0.0787, 0.5219, 0.3531], ["O", "4e", 0.0795, 0.1362, 0.6244], ["O", "4e", 0.1711, 0.0407, 0.2234], ["O", "4e", 0.3249, 0.534, 0.5379], ["O", "4e", 0.4749, 0.2096, 0.6075], ["O", "4e", 0.4871, 0.1244, 0.8414]], "relaxed_in": "r²SCAN", "starting_structure": "a measured one from the Crystallography Open Database"}, "ground_state": {"method": "r²SCAN", "program": "dft", "energy_above_hull_meV_per_atom": 0, "magnetic_order": "none"}, "notes_on_the_results": {"notes": ["Every transition is moved up by 1.41 eV, which makes the least direct gap 4.24 eV, as in HSE06. That is also its band gap.", "The transition across r²SCAN's least direct gap, at the zone-boundary point k = (0.5, 0, 0), is weak: its Kane energy 2|p|²/m is 0.04 eV, as a mean over polarisations. That is summed over the 2 transitions within about 0.03 eV of the lowest. The first transition at that point whose mean Kane energy is 1 eV or more lies 2.75 eV higher.", "Some polarisation reaches 1 per μm at 4.28 eV, and at 4.63 eV all of them do, a spread of 0.35 eV. The first polarisation lies along b and the last at 16° from c, 90° apart. In between, the strongest absorption falls back to 0.80 per μm, at 4.54 eV.", "Up to 11 eV, the mean ε₂, smoothed by 0.1 eV, has peaks of 1.5 at 5.0 eV, 2.0 at 5.8 eV, 4.3 at 7.2 eV and 1.3 at 10.2 eV.", "The onsets share the error of HSE06's gap. In our tests on crystals other than halides to which it gave 4 to 6 eV, HSE06 missed 14 measured band gaps by 0.4 eV on average, nearly always too narrow, and 28 edges of absorption by as much, either way."]}, "run_times": {"this_property": ["HSE06 single point with band energies (40 atoms, 18 k-points, bands at 6 k-points): 44 s on 16 vCPUs (AMD EPYC).", "r²SCAN single point with independent-particle optics (40 atoms, 36 k-points, 18-point k-mesh for the optics, 266 bands, k·p interpolation between the k-points): 43 s on 16 vCPUs (AMD EPYC).", "r²SCAN single point with independent-particle optics (40 atoms, 36 k-points, 1 k-point for the optics, 62 empty bands): 24 s on 16 vCPUs (AMD EPYC).", "Together these used 30 vCPU-minutes."]}}